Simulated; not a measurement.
{"formula": "ScNiPdSn", "space_group": "F-43m", "property": "relaxed structure and formation energy", "method": {"name": "r²SCAN", "program": "dft", "known_error": "On alloys and other crystals with few anions or none in our tests, it missed measured formation enthalpies by 0.05 eV per atom and volumes by 1.5% on average. Its competing phases and elements may have used any of our builds. Put on one zero, their energies agreed within 0.13 meV per atom in nine of ten, but about one magnetic run in fifty ended in another state."}, "notes": ["A learned potential took the relaxation's first steps, and DFT finished it. No distortion of lower symmetry was looked for, except any that an order of spins or orbitals brings, so the crystal may be unstable against one.", "The values with spin–orbit coupling rest on a further run, with no atom moved. All the others leave it out.", "The hull is built from a list of measured and predicted phases of these elements, in the same method. Most of those were relaxed by a learned potential and then loosely by DFT, which in a few left the potential's cell as it was.", "In our tests the cohesive energies of 22 transition metals missed by 0.4 eV per atom on average, and a compound carries its elements' errors in proportion.", "The states at the Fermi level are averaged over about 0.1 eV.", "Our list of phases has no other structure of this formula, so none was compared.", "r²SCAN puts grey tin, the reference for Sn, about 0.1 eV per atom too far below white tin, the metal (against the real difference in Mehl et al., arXiv:2010.07168). So a metal's formation energy can be about 0.1 eV too high for each Sn atom, as our fit to measured intermetallics also finds, with a wide scatter. That changes its energy above the hull only where elemental Sn is a competing phase."], "structure": {"cell": {"a": 6.392}, "sites": [["Sc", "4a", 0, 0, 0], ["Ni", "4c", 0.25, 0.25, 0.25], ["Pd", "4d", 0.75, 0.75, 0.75], ["Sn", "4b", 0.5, 0.5, 0.5]], "relaxed_in": "r²SCAN", "before_relaxation": {"source": "a calculated one from the Open Quantum Materials Database", "space_group": "F-43m", "cell": {"a": 6.438}, "sites": [["Sc", "4a", 0, 0, 0], ["Ni", "4c", 0.25, 0.25, 0.25], ["Pd", "4d", 0.75, 0.75, 0.75], ["Sn", "4b", 0.5, 0.5, 0.5]]}}, "values": {"formation_energy_eV_per_atom": -0.678, "energy_above_hull_meV_per_atom": 35, "cohesive_energy_eV_per_atom": 4.69, "band_gap_eV": 0.0, "states_at_fermi_level_per_eV_per_atom": 0.49, "unenhanced_sommerfeld_coefficient_mJ_per_K2_per_mol_of_atoms": 1.15, "density_g_per_cm3": 8.36, "volume_Å3_per_atom": 16.32, "magnetic_order": "none", "formation_energy_with_spin_orbit_eV_per_atom": -0.676, "band_gap_with_spin_orbit_eV": 0.0, "states_at_fermi_level_with_spin_orbit_per_eV_per_atom": 0.49, "dimensions_of_bonding": 3, "is_polar": false, "nearest_neighbours_Å": {"Ni–Sn": 2.77, "Sc–Ni": 2.77, "Sc–Pd": 2.77}, "neighbours": {"Sc": "4 Pd at 2.77 Å, 4 Ni at 2.77 Å and 6 Sn at 3.20 Å", "Ni": "4 Sc at 2.77 Å, 4 Sn at 2.77 Å and 6 Pd at 3.20 Å", "Pd": "4 Sc at 2.77 Å, 4 Sn at 2.77 Å and 6 Ni at 3.20 Å", "Sn": "4 Ni at 2.77 Å, 4 Pd at 2.77 Å and 6 Sc at 3.20 Å"}, "lowest_mixture_of_other_formulas": [{"formula": "ScPd2Sn", "space_group": "Fm-3m", "share_of_atoms": 0.5, "formation_energy_eV_per_atom": -0.888, "structure_is_from": "the Materials Project"}, {"formula": "Sc3Ni4Sn3", "space_group": "P3m1", "share_of_atoms": 0.312, "formation_energy_eV_per_atom": -0.634, "structure_is_from": "our own calculations"}, {"formula": "ScNi4Sn", "space_group": "F-43m", "share_of_atoms": 0.188, "formation_energy_eV_per_atom": -0.379, "structure_is_from": "the Materials Project"}], "energy_above_that_mixture_meV_per_atom": 35}, "notes_on_the_results": {"notes": ["The formation energy is relative to hcp Sc (ferromagnetic in r²SCAN, unlike the real metal; the moments lower that metal by about 40 meV per Sc atom), ferromagnetic fcc Ni, fcc Pd (ferromagnetic in r²SCAN, unlike the real metal; the moments lower that metal by about 10 meV per Pd atom) and grey Sn.", "No lower state came from starting with parallel or opposed spins."]}, "run_times": {"relaxation_and_ground_state": ["The learned potential PET-OMat, first guess at the structure, which DFT may not use (4 atoms): 8 s on 4 vCPUs (AMD EPYC).", "r²SCAN single point, 7 runs: from 5 s (4 atoms, 8×8×8 k-mesh, light settings) to 17 s (8 atoms, 256 k-points, spin-polarised, light settings) on 4 vCPUs (AMD EPYC), summing to 65 s.", "r²SCAN relaxation, 2 runs (4 atoms, 4 steps): 8 s (8×8×8 k-mesh) and 14 s (15×15×15 k-mesh) on 4 vCPUs (AMD EPYC).", "r²SCAN single point with band energies (4 atoms, 9×9×9 k-mesh, bands at 132 k-points): 9 s on 4 vCPUs (AMD EPYC).", "r²SCAN single point with density of states (4 atoms, 13×13×13 k-mesh): 10 s on 4 vCPUs (AMD EPYC).", "r²SCAN+SOC single point with density of states (4 atoms, 13×13×13 k-mesh): 17 s on 16 vCPUs (AMD EPYC).", "Together these used 12 vCPU-minutes."]}}